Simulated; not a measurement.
{"formula": "B4C", "space_group": "R-3m", "property": "point defect", "of": {"defect": "Al on C's site", "site": ["C", "3a", 0, 0, 0]}, "method": {"name": "HSE06 supercell at one k-point, with the atoms held where r²SCAN left them after a search in PBEsol, and corrected for its size", "program": "VASP 6.6.1, with our DFT code for the band gap and the permittivities, and pydefect 0.10.1 for the correction", "known_error": "Only two deep acceptors' levels were checked, which were 0.06 and 0.13 eV deeper than measured."}, "notes": ["Only the nearest neighbours are listed, so longer bonds may be left out.", "The remaining notes are on the crystal's structure and ground state.", "A real form can lie above another if it is made at high pressure or temperature. DFT can also misrank two forms, as r²SCAN puts rutile above anatase, and hcp Co above bcc.", "The gap in r²SCAN is typically 20 to 30% too narrow, by our tests."], "caution": "Some of these results are doubtful; see the notes after them.", "structure": {"cell": {"a": 5.632, "c": 12.076}, "sites": [["B", "18h", 0.1079, 0.8921, 0.3861], ["B", "18h", 0.166, 0.834, 0.1404], ["C", "3a", 0, 0, 0], ["C", "6c", 0, 0, 0.1098]], "relaxed_in": "r²SCAN", "starting_structure": "a calculated one from the Alexandria database"}, "values": {"host_band_gap_eV": 2.53, "stable_charges": [1, 0, -1], "transition_levels": [{"charges": "+1/0", "above_valence_band_eV": 0.91, "below_conduction_band_eV": 1.62}, {"charges": "0/-1", "above_valence_band_eV": 1.92, "below_conduction_band_eV": 0.61}]}, "ground_state": {"method": "r²SCAN", "program": "our DFT code", "energy_above_hull_meV_per_atom": 78, "magnetic_order": "none"}, "notes_on_the_results": {"notes": ["Charges from +3 to −1 were calculated, in a supercell of 120 atoms whose images lie 10.3 Å apart. There, at one mean-value k-point, away from Γ, VASP relaxed 15 defect structures with PBEsol, and then, with r²SCAN, the best at each charge that the defect held. A relaxation stops, often at its first step in the second functional, once it is predicted to gain under 4 meV more in the first or 8 meV in the second, and that gain is counted. One that runs out of steps may have up to 50 meV left. The size correction (after Kumagai and Oba) uses a static permittivity of 7.9 to 10.4 by axis. Of two sites it is on the one that is lowest at a charge of −1, by 2.24 eV in PBEsol. Its other charges were started only there, and on another site its levels may differ.", "VASP then ran HSE06 on four of the defect's structures and on the perfect cell, with the atoms held. Those are the states that were stable in r²SCAN or might become so, and the hybrid hasn't tested any other charge. The valence-band top is the perfect cell's highest level, moved by r²SCAN's step from its k-point to the true top, and the gap of 2.5 eV is HSE06's by our DFT code.", "As the Fermi level rises through the gap, the defect's charge goes from +1 to 0, then −1. (+1/0) lies 0.91 eV above the valence-band top and 1.62 eV below the conduction-band bottom. (0/−1) lies 1.92 eV above the valence-band top and 0.61 eV below the conduction-band bottom.", "Counting from the valence-band top, the study from r²SCAN's energies, in the same gap, has (+1/0) at 1.10 eV; (0/−1) at 2.04 eV.", "At a charge of −1, it has 2 C at 1.82 Å and 1 B at 2.11 Å, where C had 2 C at 1.33 Å, and lies 0.8 Å off the site. At a charge of 0, with one unpaired electron and 55% of the atoms' spin on two C, it has 2 C at 1.86 Å and 5 B at 2.08 to 2.21 Å, where C had 2 C at 1.33 Å and 2 B at 2.34 Å, and lies 0.9 Å off the site. At a charge of +1, it has 2 C at 1.88 to 1.94 Å and 7 B at 2.07 to 2.28 Å, where C had 2 C at 1.33 Å and 2 B at 2.34 Å, and lies 1.0 Å off the site.", "HSE06 often makes so wide a gap too narrow, by a few tenths of an eV or, in the widest, by over 2 eV, so levels may lie further from one edge or both than is given, and one just inside the true gap may be missed.", "The remaining notes are on the crystal's structure and ground state.", "The crystal lies 78 meV per atom above another structure of this formula, one from the Materials Project in space group Cm."]}, "run_times": {"this_property": ["Our DFT code, r²SCAN single point (15 atoms, 80 k-points): 3 s on 4 vCPUs (AMD EPYC).", "Our DFT code, HSE06 single point with band energies (15 atoms, 80 k-points, bands at 5 k-points): 31 s on 16 vCPUs (AMD EPYC).", "Our DFT code, r²SCAN single point with band energies (15 atoms, 175 k-points, bands at 4 k-points): 7 s on 4 vCPUs (AMD EPYC).", "Our DFT code, r²SCAN DFPT Γ-point phonons, permittivity and Born charges with their ground state (15 atoms, 175 k-points, further k-points of its own for the field's response): 18 s on 16 vCPUs (AMD EPYC).", "pydefect, finite-size charge corrections, 18 runs: 2 to 3 s each on 4 vCPUs (AMD EPYC), summing to 38 s.", "Its runs, timed or not, include those on the perfect crystal, and the semilocal search for the defect's structures."]}}